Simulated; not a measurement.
{"formula": "BiGa2RuO8", "space_group": "Cmmm", "property": "Mössbauer parameters", "of": {"nucleus": "99Ru"}, "method": {"name": "r²SCAN", "program": "dft", "known_error": "In our tests its isomer shifts missed 11 measured ones by 0.06 mm/s on average, of a range of 1.9."}, "notes": ["The parameters are for atoms at rest. Velocities are for the γ ray of 89.4 keV. The coupling is eQVzz, for the excited level's tabulated quadrupole moment Q of +231 mb (Stone, IAEA, INDC(NDS)-0833, 2021).", "The hyperfine field rests on the calculated magnetic order, leaves out its orbital and dipolar parts, which can be as large, and isn't given as a value. In our tests on two oxides, with parallel spins, it was 0.9 and 2.9 times the measured one.", "The isomer shift is against Ru metal, from the density at the nucleus by a straight line that is fitted to the measured shifts of 11 sites. Four of those are complex ions, which we calculated in salts of our own choice. We haven't compared this nucleus's calculated couplings with measured ones.", "Spin–orbit coupling is left out, which can move the gradients at and beside Bi. In our tests it moved some heavy elements' by next to nothing, and Bi's in Bi₂Se₃ by over half.", "The gradients are those of the magnetic state, whose order, uneven filling of the orbitals or slight distortion can give a site a gradient or an asymmetry that the structure's symmetry forbids.", "The gradient at Ru depends on how its open d shell is filled, which spin–orbit coupling, left out here, can change. In our tests on four salts of Fe with nearly degenerate d orbitals, the splittings were mostly 1.6 to 3 times too large.", "The remaining notes are on the crystal's structure and ground state.", "The magnetic orders were compared without spin–orbit coupling, which is strong on Ru, and can change which is lowest.", "r²SCAN can choose the wrong magnetic order, or give one to a crystal that really has none."], "caution": "The crystal's structure or ground state is in some doubt; see the notes after the results.", "structure": {"cell": {"a": 6.454, "b": 6.513, "c": 6.286}, "sites": [["Bi", "2a", 0, 0, 0], ["Ga", "4l", 0, 0.5, 0.2533], ["Ru", "2d", 0, 0, 0.5], ["O", "4g", 0.3192, 0, 0], ["O", "4h", 0.2939, 0, 0.5], ["O", "8n", 0, 0.2005, 0.2694]], "relaxed_in": "r²SCAN", "starting_structure": "a calculated one from the Alexandria database"}, "values": {"sites": {"Ru": {"isomer_shift_mm_per_s": 0.08, "quadrupole_coupling_mm_per_s": -1.5, "Vzz_1e21_V_per_m2": -19.4, "asymmetry": 0.69, "Vzz_axis": "along c", "contact_hyperfine_field_T": null}}}, "ground_state": {"method": "r²SCAN", "program": "dft", "energy_above_hull_meV_per_atom": 61, "magnetic_order": "antiferromagnetic"}, "notes_on_the_results": {"notes": ["At Ru the calculation gives a contact hyperfine field of size 19.0 T.", "By Löwdin's projections, Ru's d orbitals hold 6.04 electrons, and dxy + dx²−y² − (dxz + dyz)/2 − dz² is −0.45, with z along the axis of Vzz. These counts move charge from anions to cations, so they compare only between sites with like neighbours, and to about 0.03 electron. A positive imbalance makes Vzz more positive, but uneven p orbitals, which aren't counted, often outweigh it.", "The remaining notes are on the crystal's structure and ground state.", "Without a U, the gap in r²SCAN of a compound with moments on an open d shell can be several times too narrow."]}, "run_times": {"this_property": ["r²SCAN single point with electric field gradients (24 atoms, 128 k-points, spin-polarised): 22 s on 16 vCPUs (AMD EPYC).", "r²SCAN single point (24 atoms, 128 k-points, spin-polarised): 24 s on 16 vCPUs (AMD EPYC).", "Together these used 12 vCPU-minutes."]}}